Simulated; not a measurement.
{"formula": "GdCo3", "space_group": "R-3m", "property": "orbital make-up of the electronic states", "method": {"name": "r²SCAN, with Löwdin's projections of the states", "program": "our DFT code", "known_error": "In our tests on 61 crystals, our DFT code and VASP agreed within 0.05 eV on a centre and 1 point on a share nine times in ten, but another choice of orbitals often changes a share by 10 to 60% of itself, and typically moves a centre by 0.1 eV, or by 0.3 for an early metal's d and 0.7 for a metal's p."}, "notes": ["Our DFT code projects the states on free atoms' orbitals, made orthogonal by Löwdin's method, and our own script averages over energy, so counts and shares are approximate.", "A shell's centre is the mean energy of the middle 80% of its filled states, over all its element's atoms, and its marks are the means around their 10% and 90% points. Its count includes its share of the bonds, so a formally empty shell has one too.", "r²SCAN puts Gd's filled 4f states about 3 eV too high, and its empty ones too low.", "Energies are from the Fermi level, and states are counted down to −12 eV, or −17 for Gd 5d. A shell may have gaps between its marks, so its centre is a mean and needn't be a level. Weight in a distant band can pull a mark far out, and the centre too.", "Densities of states are of both spins, and are converged to about 5%, except beside narrow peaks and in dips. Those at the Fermi level are averaged over about 0.1 eV, so beside a steep edge they take in its tail.", "The rest of the states lies in shells that aren't named, such as most elements' outer s, or in no orbital, as between the atoms. Most metals' empty p shells aren't projected on, so their neighbours' counts and shares take in part of that weight.", "The d shell of Gd is wide enough to take in part of the neighbours' states, so its weight in the filled states and at the Fermi level can be too high.", "These states are calculated without spin–orbit coupling, which would split Gd 4f.", "The remaining notes are on the crystal's structure and ground state.", "r²SCAN can give a metal moments that are too large, or that the real one lacks, and can choose the wrong order."], "caution": "The crystal's structure or ground state is in some doubt; see the notes after the results.", "structure": {"cell": {"a": 5.06, "c": 24.136}, "sites": [["Gd", "3a", 0, 0, 0], ["Gd", "6c", 0, 0, 0.1419], ["Co", "3b", 0, 0, 0.5], ["Co", "6c", 0, 0, 0.3271], ["Co", "18h", 0.1745, 0.8255, 0.2534]], "relaxed_in": "r²SCAN", "starting_structure": "a calculated one from the Open Quantum Materials Database"}, "values": {"filled_shells": {"Gd 5d": {"electrons_per_atom": 2.5, "centre_eV": -2.6, "lower_mark_eV": -4.9, "upper_mark_eV": -0.7}, "Gd 4f": {"electrons_per_atom": 7.0, "centre_eV": -4.96, "lower_mark_eV": -5.1, "upper_mark_eV": -4.8}, "Co 3d": {"electrons_per_atom": 7.8, "centre_eV": -2.54, "lower_mark_eV": -4.2, "upper_mark_eV": -0.9}}, "states_at_the_fermi_level_per_eV_per_atom": 0.78, "mean_states_per_eV_per_atom_in_ranges_from_the_fermi_level": {"−1.5 to 0 eV": 0.99, "−0.3 to 0 eV": 0.88, "0 to 0.3 eV": 0.84, "0 to 1.5 eV": 1.0}, "shares_at_the_fermi_level_percent": {"Co 3d": 76, "Gd 5d": 11, "Gd 4f": 1, "the rest": 13}, "states_at_the_fermi_level_per_eV_per_atom_of_its_element": {"Gd 5d": 0.33, "Gd 4f": 0.021, "Co 3d": 0.79}}, "ground_state": {"method": "r²SCAN", "program": "our DFT code", "energy_above_hull_meV_per_atom": 0, "magnetic_order": "ferrimagnetic"}, "notes_on_the_results": {"notes": ["Within 1.5 eV of the Fermi level the density of states, per eV and atom and averaged over about 0.1 eV, is highest (1.74) at the lower end of that range. Within 1.5 eV of the Fermi level it is lowest (0.71) at −0.50 eV.", "The remaining notes are on the crystal's structure and ground state.", "Learned potentials relaxed some other structures of this formula and put them higher, and DFT didn't calculate them, so one may still be lower."]}, "run_times": {"this_property": ["Our DFT code, r²SCAN single point with density of states (12 atoms, 8×8×8 k-mesh, 15×15×15 k-mesh for the density of states, spin-polarised): 1.8 min on 16 vCPUs (AMD EPYC)."]}}